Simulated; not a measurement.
{"formula": "Cu3CdTi4O12", "space_group": "Im-3", "property": "the electronic and static permittivities, Born charges and optical vibrations at Γ", "method": {"name": "the dielectric response, starting from the crystal as relaxed in LDA", "program": "our DFT code", "as_run": ["Our DFT code calculated the response to a field and the vibrations at Γ by perturbation theory in LDA, for the relaxed crystal, in its magnetic order."], "in_general": "Perturbation theory gives the electronic permittivity and, except in most magnets, the Born charges. Where it can't take the ground state's functional, another stands in. Harmonic vibrations give the ions' part. Against measurements, r²SCAN's electronic permittivity was typically 5% off (HSE06's 2%), at worst 31% high or 66% low, and the top frequency 3%. Across 120 crystals, r²SCAN's static permittivity was typically 4% off below 20, and 21% above. Our DFT code gives the electrons' response and force constants. A repeat uses VASP. Our own scripts take slopes where runs give only forces or Berry phases, impose symmetry and sum rules, find the modes, and apply Gonze and Lee's formulas.", "caveats": ["In our tests r²SCAN's ε∞ was 7% above measurement in GaAs, but 29% in Cu₂O, whose band edge has d states."]}, "notes": ["Our DFT code calculated the response to a field and the vibrations at Γ by perturbation theory in LDA, for the relaxed crystal, in its magnetic order."], "caution": "Some of these results are doubtful; see the notes after them.", "values": {"electronic_permittivity": null, "static_permittivity": null, "refractive_index": null, "birefringence": null, "lowest_optical_vibration_at_Γ_in_cm⁻¹": null, "highest_vibration_at_Γ_without_the_longitudinal_shift_in_cm⁻¹": null, "highest_vibration_at_Γ_with_the_longitudinal_shift_in_cm⁻¹": null}, "structure": {"cell": {"a": 7.289}, "sites": [["Cu", "6b", 0, 0.5, 0.5], ["Cd", "2a", 0, 0, 0], ["Ti", "8c", 0.25, 0.25, 0.25], ["O", "24g", 0, 0.1759, 0.306]], "relaxed_in": "LDA", "starting_structure": "a measured one from the Crystallography Open Database"}, "notes_on_the_results": {"notes": ["This tool's values are printed only as calculated, and are too unsure to count as results. In LDA the least direct gap is only 0.28 eV, which is under the limit that we set for relying on the response to a field.", "Electronic permittivity ε∞, with the ions held: 14.95. Well below the gap and above the vibrations, the mean gives a refractive index of 3.867. In LDA, whose gaps are usually too narrow, the least direct gap is only 0.28 eV, so the index and the figures that follow from it may be too large. In our tests r²SCAN's ε∞ was 7% above measurement in GaAs, but 29% in Cu₂O, whose band edge has d states.", "Born charges in e, as means over directions: Cu +1.70 (principal values +1.14, +1.92 and +2.03), Cd +2.70, Ti +7.14, O −3.03 (principal values −5.17, −2.32 and −1.60).", "Static permittivity, with the ions free and the cell held: 121. Of the 106 that the ions add to the mean, 40.5 comes from the vibration at 68 cm⁻¹ (kinetic energy 70% Cd, 12% Cu and 11% O), 24.8 from that at 124 cm⁻¹ (53% Cu and 33% Ti) and 16.4 from that at 160 cm⁻¹ (47% Cu and 46% Ti). The polar vibrations' mean frequency, weighted by what each adds and taken over inverse squares, is 96 cm⁻¹.", "Optical vibrations at Γ, without the longitudinal shift, run from 68 to 721 cm⁻¹, and number 57. The lowest one's kinetic energy is 70% Cd, 12% Cu and 11% O, and the highest one's 100% O. With the field that a long polar wave brings, the polar vibrations reach 601 cm⁻¹ at most, so the highest frequency is still the 721 of one that isn't polar."], "on_the_method": {"caveats": ["This tool's values are printed only as calculated, and are too unsure to count as results.", "In LDA, whose gaps are usually too narrow, the least direct gap is only 0.28 eV, so the index and the figures that follow from it may be too large."]}}, "run_times": {"this_calculation": ["Our DFT code, LDA DFPT Γ-point phonons, permittivity and Born charges with their ground state (40 atoms, 5×5×5 k-mesh, 8×8×8 k-mesh for the field's response in a reduced basis, spin-polarised): 29 min on 32 vCPUs (AMD EPYC)."]}}